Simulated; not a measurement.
{"formula": "SrGeO3", "space_group": "P-1", "property": "Seebeck coefficient against doping and temperature", "of": {"carriers": "holes"}, "method": {"name": "Boltzmann equation at a constant relaxation time, on HSE06's bands without spin–orbit coupling, as our own script fitted them to its levels and r²SCAN's", "program": "The DFT code and BoltzTraP2 26.3.1", "known_error": "In our only tests with gaps over 1 eV in r²SCAN, on three oxides and TiCoSb, whose gaps reach 2.2 eV, it fell short of all 14 measured coefficients, typically by a third. Those tests were with spin–orbit coupling. Our checks add no k-points between the lines that a note describes, so a value can occasionally be off by several times what they show, above all where many bands cross near an edge, as in a supercell."}, "notes": ["Each mass is that of one parabolic band with as many holes and the same conductivity or Seebeck coefficient.", "While one sign of carrier conducts, the coefficient depends on how the relaxation time changes with energy, and not on its length. The second set of values has scattering in proportion to the density of states, which in doped crystals missed measurements by more, nearly always falling short, and sometimes had the wrong sign.", "Doping only moves the Fermi level in the static crystal's bands, which is crude at 10²¹ per cm³. Phonon drag and polarons are left out, and whether the crystal can be so doped or so heated isn't calculated.", "The remaining notes are on the crystal's structure and ground state.", "The gap in r²SCAN is typically 20 to 30% too narrow, by our tests."], "caution": "Some of these results are doubtful; see the notes after them.", "values": {"net_doping_per_cm3": [1e+18, 1e+19, 1e+20, 1e+21], "seebeck_coefficient_microvolt_per_K": {"300 K": [732, 533, 334, 132], "600 K": [771, 572, 374, 172], "900 K": [802, 604, 406, 206]}, "seebeck_coefficient_with_scattering_by_density_of_states_microvolt_per_K": {"300 K": [720, 522, 323, 124], "600 K": [766, 568, 369, 168], "900 K": [795, 596, 398, 197]}, "seebeck_coefficient_by_axis_microvolt_per_K": {"best conducting": {"300 K": [728, 529, 330, 126], "600 K": [762, 563, 364, 160], "900 K": [786, 587, 388, 186]}, "second": {"300 K": [776, 577, 381, 203], "600 K": [869, 671, 472, 274], "900 K": [909, 711, 512, 314]}, "third": {"300 K": [null, null, null, null], "600 K": [null, null, null, null], "900 K": [859, 660, 462, 265]}}, "conductivity_over_relaxation_time_1e18_per_ohm_m_s": {"300 K": [0.0043, 0.042, 0.42, 3.6], "600 K": [0.0025, 0.025, 0.24, 2.1], "900 K": [0.0016, 0.016, 0.16, 1.5]}, "conductivity_over_relaxation_time_by_axis_1e18_per_ohm_m_s": {"best conducting": {"300 K": [0.012, 0.12, 1.2, 10], "600 K": [0.0067, 0.066, 0.66, 5.6], "900 K": [0.0041, 0.041, 0.41, 3.6]}, "second": {"300 K": [0.00046, 0.0046, 0.046, 0.45], "600 K": [0.00049, 0.0049, 0.05, 0.51], "900 K": [0.00053, 0.0053, 0.053, 0.54]}, "third": {"300 K": [null, null, null, null], "600 K": [null, null, null, null], "900 K": [0.00024, 0.0024, 0.024, 0.23]}}, "fermi_level_below_the_valence_band_top_eV": {"300 K": [-0.18, -0.12, -0.06, 0.01], "600 K": [-0.4, -0.28, -0.16, -0.03], "900 K": [-0.63, -0.46, -0.28, -0.09]}, "conductivity_mass_in_electron_masses": {"300 K": [6.6, 6.6, 6.7, 7.9], "600 K": [11, 11, 12, 13], "900 K": [17, 17, 17, 19]}, "seebeck_mass_in_electron_masses": {"300 K": [6.3, 6.3, 6.2, 5.1], "600 K": [4.3, 4.3, 4.2, 3.7], "900 K": [3.6, 3.6, 3.6, 3.4]}, "highest_power_factor_over_relaxation_time_1e10_W_per_m_K2_s": {"300 K": 7.3, "600 K": 6.5, "900 K": 6.2}, "doping_at_that_power_factor_per_cm3": {"300 K": 5e+20, "600 K": 7e+20, "900 K": 1e+21}, "seebeck_coefficient_at_that_power_factor_microvolt_per_K": {"300 K": 194, "600 K": 199, "900 K": 206}, "gap_of_these_bands_eV": 5.25}, "structure": {"cell": {"a": 8.664, "b": 9.956, "c": 11.178, "alpha": 73.93, "beta": 89.95, "gamma": 77.87}, "sites": [["Sr", "2i", 0.0681, 0.1484, 0.1562], ["Sr", "2i", 0.1011, 0.1488, 0.5155], ["Sr", "2i", 0.2483, 0.4979, 0.0105], ["Sr", "2i", 0.2486, 0.5023, 0.5087], ["Sr", "2i", 0.4153, 0.8501, 0.3371], ["Sr", "2i", 0.4237, 0.8425, 0.9858], ["Ge", "2i", 0.0032, 0.4952, 0.7507], ["Ge", "2i", 0.1056, 0.7909, 0.2165], ["Ge", "2i", 0.2406, 0.2034, 0.861], ["Ge", "2i", 0.2546, 0.7949, 0.7108], ["Ge", "2i", 0.4, 0.2037, 0.359], ["Ge", "2i", 0.4972, 0.5068, 0.7487], ["O", "2i", 0.0037, 0.5866, 0.86], ["O", "2i", 0.0426, 0.4141, 0.4035], ["O", "2i", 0.0774, 0.8963, 0.635], ["O", "2i", 0.0903, 0.1094, 0.8434], ["O", "2i", 0.1234, 0.6265, 0.178], ["O", "2i", 0.1308, 0.7631, 0.3757], ["O", "2i", 0.1849, 0.3684, 0.7403], ["O", "2i", 0.2308, 0.8965, 0.1409], ["O", "2i", 0.2436, 0.76, 0.8708], ["O", "2i", 0.2507, 0.2393, 0.0035], ["O", "2i", 0.2732, 0.1024, 0.3294], ["O", "2i", 0.3148, 0.6288, 0.6745], ["O", "2i", 0.3675, 0.2398, 0.5009], ["O", "2i", 0.3836, 0.3672, 0.2382], ["O", "2i", 0.4015, 0.8937, 0.6467], ["O", "2i", 0.42, 0.0971, 0.8444], ["O", "2i", 0.4539, 0.5865, 0.3588], ["O", "2i", 0.4949, 0.4154, 0.903]], "relaxed_in": "r²SCAN", "starting_structure": "a measured one from the Crystallography Open Database"}, "ground_state": {"method": "r²SCAN", "program": "dft", "energy_above_hull_meV_per_atom": 0, "magnetic_order": "none"}, "notes_on_the_results": {"notes": ["The holes are so heavy that they may hop rather than move in bands, which the calculation assumes.", "The bands are r²SCAN's, corrected by a fit to HSE06's own levels at 34 k-points. Near the edges the fit misses a point that is left out of it by about 2 meV, on average.", "The bands have a gap of 5.25 eV, against a gap of 4.13 eV in r²SCAN.", "Within 0.3 eV of their top, the valence bands have maxima at Γ (one valley), at the zone-boundary point k = (0.5, 0.5, 0) (one valley, 0.01 eV lower), at Γ (one valley, 0.06 eV lower), at the zone-boundary point k = (0.5, 0.5, 0) (one valley, 0.13 eV lower) and further off at other points. Here k is in the reciprocal axes of the conventional cell. Valleys with a barrier of under 15 meV between them count as one. Where two bands cross, the interpolation can make the crossing look like a valley.", "These bands leave out spin–orbit coupling, which in so large a cell could need more than the 108 GiB of memory that we gave a run. It would change the coefficient wherever it splits or moves a band's edge. In the DFT code's r²SCAN, the bands have a gap of 4.13 eV with it, and a gap of 4.13 eV without.", "The sums count the calculated bands' states within 1.2 eV of the band edges, with BoltzTraP2's limit on the Fermi function's argument (fd._FD_XMAX) set to 60. For the second set, our script finds the mean squared velocity at each energy in bins of 0.005 meV, on up to eight randomly shifted k-meshes.", "BoltzTraP2 interpolated the bands from 568 k-points that symmetry leaves distinct, and misses further points near the edges by about 1 meV. The crystal's lattice planes lie up to 10.7 Å apart, so each k-point near a band edge was put on a line of 12 across the zone, at right angles to those planes. As a check, the sums were repeated with lines of half as many, and with a Fourier series that is smoother from one line to the next, each time with other random shifts. That changes the given tables of Seebeck coefficients and conductivities by 4% or less, with a coefficient's size taken as at least 86 μV/K and at most 500. Any that it changes by over 5%, or doesn't give, is null, as is an axis's coefficient wherever its conductivity is. So is any mass or power factor that rests on one, or itself changes by over 10%, or whose best doping isn't settled.", "The values without an axis are for grains of all orientations side by side. In so low a symmetry the axes are the conductivity's principal ones, which are found anew at each doping and temperature. It can conduct under 5% as well along the second and along the third as it does at best, so the coefficient there is of little use.", "The highest power factor is sought among the dopings of 10¹⁷ to 10²¹ per cm³ that give the coefficient the carriers' own sign, and leave the Fermi level within 0.5 eV of the gap. At 900 K it is still rising at one of those limits."]}, "run_times": {"this_property": ["r²SCAN single point with band energies, 6 runs (60 atoms, 12 k-points): from 14 s (bands at 4 k-points) to 2.1 min (bands at 64 k-points) on 16 vCPUs, summing to 6.1 min.", "Gaussian-process model of a hybrid's correction to the bands, 3 runs: 2 s each on 4 vCPUs (AMD EPYC), summing to 6 s.", "HSE06 single point with band energies, 5 runs (60 atoms, 6 k-points, bands at 6 k-points, light settings): 38 to 81 s each on 32 vCPUs (Intel Xeon), summing to 4.9 min.", "r²SCAN single point with band energies, 6 runs (60 atoms, 12 k-points): from 59 s (bands at 62 k-points) to 7.4 min (bands at 63 k-points) on 16 vCPUs (Intel Xeon), summing to 18 min.", "BoltzTraP2, band interpolation and Boltzmann transport, 3 runs (60 atoms, 48 bands): from 37 s (568 irreducible k-points) to 43 s (397 irreducible k-points) on 4 vCPUs (AMD EPYC), summing to 2.0 min.", "BoltzTraP2, band interpolation and search for valleys (60 atoms, 48 bands, 198 irreducible k-points): 4 s on 4 vCPUs (AMD EPYC).", "Together these used 9.1 vCPU-hours."]}}